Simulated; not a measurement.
{"formula": "YBiO3", "space_group": "Pnma", "property": "electronic permittivity and Born charges", "method": {"name": "HSE06 perturbation theory, with the ions held, on the structure from r²SCAN", "program": "dft", "known_error": "In our tests of HSE06 on 19 crystals without moments, the electronic permittivity was typically 2% from the measured one, and at worst 35% too low."}, "notes": ["Those differ slightly, which adds to the error of any difference between the runs, and can by itself fail a check.", "The indices and the reflectance, at normal incidence, hold well below the gap and above the vibrations, and the polarisability is by Clausius and Mossotti's relation. A single permittivity is a mean over directions, and the single index and the reflectance follow from the mean electronic permittivity. The principal indices are listed lowest first, and the birefringence is their spread.", "Tensors have x along a and y in the plane of a and b, and a Born tensor is that of the atom at its site's listed position, with a row for each direction of the field. An element's sites are numbered in the structure's order.", "The structure's stability wasn't tested in HSE06.", "The values leave out spin–orbit coupling.", "The remaining notes are on the crystal's structure and ground state.", "With spin–orbit coupling a gap in r²SCAN is usually too narrow, so it needn't be nearer the real one than the gap without."], "caution": "Some of these results are doubtful; see the notes after them.", "values": {"electronic_permittivity": 4.83, "refractive_index": 2.2, "principal_refractive_indices": [2.163, 2.196, 2.232], "birefringence": 0.069, "reflectance_below_the_gap": 0.14, "electronic_polarisability_Å3_per_formula_unit": 10.1, "electronic_permittivity_tensor": [[4.68, 0, 0], [0, 4.82, 0], [0, 0, 4.98]], "born_charges_e": [{"site": "Y", "mean": 4.03, "tensor": [[4.1, -0.16, 0.41], [0.01, 3.9, 0.43], [-0.09, -0.41, 4.09]]}, {"site": "Bi", "mean": 4.08, "tensor": [[3.8, 0, 0.2], [0, 4.15, 0], [0.6, 0, 4.29]]}, {"site": "O1", "mean": -2.67, "tensor": [[-2.03, 0, -0.7], [0, -2.52, 0], [-0.59, 0, -3.46]]}, {"site": "O2", "mean": -2.72, "tensor": [[-2.94, 0.41, -0.1], [0.7, -2.77, 0.23], [-0.19, 0.3, -2.46]]}]}, "structure": {"cell": {"a": 6.233, "b": 8.395, "c": 5.755}, "sites": [["Y", "4a", 0, 0, 0], ["Bi", "4c", 0.0302, 0.25, 0.4875], ["O", "4c", 0.4486, 0.25, 0.6484], ["O", "8d", 0.1798, 0.567, 0.6638]], "relaxed_in": "r²SCAN", "starting_structure": "a calculated one from the Alexandria database"}, "ground_state": {"method": "r²SCAN", "program": "dft", "energy_above_hull_meV_per_atom": 53, "magnetic_order": "none"}, "notes_on_the_results": {"notes": ["The field's k-mesh was a little too coarse. So HSE06's response is corrected by two thirds of the change that r²SCAN shows from that mesh to a converged one, since HSE06's electronic permittivity changed by about that share in our tests. Uncorrected, the mean electronic permittivity is 4.73.", "The remaining notes are on the crystal's structure and ground state.", "Without spin–orbit coupling, a wide gap in r²SCAN of an oxide of Bi is typically within about 10% of the measured edge of absorption."]}, "run_times": {"this_property": ["HSE06 single point (20 atoms, 8 k-points): 13 s on 16 vCPUs (AMD EPYC).", "HSE06 DFPT permittivity and Born charges with their ground state (20 atoms, 8 k-points): 7.0 min on 16 vCPUs (AMD EPYC).", "r²SCAN DFPT permittivity and Born charges with their ground state (20 atoms, 8 k-points): 2.4 min on 4 vCPUs (AMD EPYC).", "r²SCAN DFPT permittivity and Born charges with their ground state (20 atoms, 36 k-points, further k-points of its own for the field's response): 27 s on 16 vCPUs (AMD EPYC).", "Together these used 2.2 vCPU-hours."]}}